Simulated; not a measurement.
{"property": "binding of a point defect to a dislocation", "host": "AlAs", "host_structure": "zinc-blende", "dislocation": "perfect 60° dislocation", "burgers_vector": "1/2⟨110⟩, 4.02 Å long", "line": "⟨110⟩", "glide_plane": "{111}", "core": "Al core", "form": "glide set, with a 5/7 ring and a single period (rings as seen along the line)", "defect": "P in place of Al", "series": ["Substitutes for Al, and its vacancy, at the perfect 60° dislocation (Al core) in AlAs, by defect", "P in place of Al at the dislocations of AlAs, by dislocation"], "definition": "The defect's energy in the perfect crystal less that at its best place found at the core, each over the same cell without it, so that a positive value means attraction. The defect is defined by the atoms added and removed, and may take any shape. The main value has the Fermi level at the middle of each method's own gap, and on each side the charge that HSE06 makes stable there, among those found. The cores' own bands keep their filling. The guest has left its site and is bonded to Al, as when it changes places with a neighbour, both at the core and in the perfect crystal. No start had the guest and that neighbour far apart, which may be lower still.", "cell": "A periodic cell of 576 atoms, 16.1 Å long along the line, has two straight dislocations of opposite sign. Each lies 20 Å from the nearest other, and the cell was strained to cancel its mean stress, except along the line. They were begun undissociated, and the cell is too small for widely split partials. The two cores are chemically unlike, and can carry opposite charges, which shifts each one's electrostatic potential. One dislocation takes the defect.", "method": "Plane-wave PAW DFT in our DFT code, at 0 K, with no vibrations or spin–orbit coupling. Every run has a cutoff of 330 eV (the middle of its fade, and below the program's default for many elements), with our DFT code's larger frozen core for As, and Gaussian smearing of 0.01 eV. r²SCAN relaxed the structures, at its own lattice. The values in HSE06 and a dielectric-dependent r²SCAN hybrid (12.1% exact exchange, which is 1/ε∞ in r²SCAN) are single points on those. Each supercell's energy follows our DFT code's search for lower electronic states, magnetic ones included. The reference is a perfect supercell of 576 atoms with the same length along the line. Forces are under 0.02 eV/Å, at the k-point (¼, ¼, ¼). Charged cells have Kumagai and Oba's correction, with r²SCAN's static permittivity (a mean of 10.3), and the two cells are aligned by the potential at the atoms farthest from the cores. A charge counts only where our own test finds its carriers bound to the defect, and not spread through the cell or along a core. A carrier that only a hybrid's own relaxation would trap is missed.", "search": "At the core the learned potential PET-MAD made 56 relaxations, from unlike sites and from random leaps. At each charge of the main search another learned potential relaxed 36 starts. DFT relaxed 37 structures: the lowest of those and some sites picked for their strain or bonding, and at other charges its own lowest and some with a bond opened, and some in which the guest had changed places with a neighbour, on selected bonds only. The perfect crystal was searched likewise, with 18 in DFT, some from such a change of places.", "known_errors": "This kind of calculation missed its small check against measurements. In Si, r²SCAN binds neutral O 44% and neutral B 90% more strongly than measured, and neutral Au 53% more weakly, though measurements average over sites. A weaker check of sites, mostly against images of nitride alloys, passed with 9 of 10: in eight cases in GaN, AlN and diamond (four from one experiment) r²SCAN puts the solute on the observed side of the core, as its size alone would, and in GaN it picks the dislocation that gathers more Al, but not the one that gathers more Mg. Binding energies in other hosts, and the charge levels, are unchecked. In 15 repeats, a cell with 1.8 times the atoms changed r²SCAN's binding by 0.025 eV (3%) on average, and by up to 0.08 eV (20%) for a charged dopant in GaAs. In 5, a longer line changed it by 0.016 eV (1%) on average. In 29 random cases, two searches from different seeds, one twice as wide and neither with exchanges of atoms, gave main values within 0.05 eV in 25. For a vacancy and an interstitial in SiC they differed by 0.6 and 0.7 eV (19 and 66%). In 6 cases the energy at some charge differed by over 0.1 eV, so the other charges and the levels are less sure. On 67 bindings in 14 semiconductors, r²SCAN in VASP differed by 0.024 eV (2%) on average, and at most by 0.18 eV (43%), for Cu in InP. That leaves out five in which VASP ended in another spin state, and those in which it gave no value. In 58 tests of r²SCAN, PBEsol and RPBE on small cells, these settings gave forces within 0.5% of those at 600 eV with the default cores.", "charge": {"at_the_core": 0, "in_the_perfect_crystal": 1}, "binding_energy_eV": {"r²SCAN": 3.25, "HSE06": 3.18, "dielectric-dependent r²SCAN hybrid": 3.32}, "agreement": "All find attraction. They span 0.14 eV, or 4% of their mean size.", "by_charge": {"+2": {"r²SCAN at the core": "changes the other dislocation's bonds, probably by passing carriers to it", "r²SCAN in the perfect crystal": "1 As + 3 Al at 2.39–2.46 Å, 0.0 μB"}, "+1": {"r²SCAN at the core": "4 Al at 2.32–2.41 Å, 1.0 μB, and metastable, as freeing carriers to a band gains 1.62 eV", "r²SCAN in the perfect crystal": "3 Al + 1 As at 2.41–2.49 Å, 1.0 μB"}, "0": {"r²SCAN at the core": "1 As + 3 Al at 2.32–2.38 Å, 0.0 μB", "r²SCAN in the perfect crystal": "3 Al + 1 As at 2.36–2.58 Å, 0.0 μB", "binding_eV": {"r²SCAN": 3.14, "HSE06": 3.19}}, "−1": {"r²SCAN at the core": "1 As + 3 Al at 2.32–2.39 Å, 1.0 μB", "r²SCAN in the perfect crystal": "3 As at 2.43–2.44 Å, 1.0 μB, and metastable, as freeing carriers to a band gains 0.55 eV"}, "−2": {"r²SCAN at the core": "3 Al + 1 As at 2.35–2.72 Å, 0.0 μB, but not stable while the clean core is neutral, so the core itself may hold these carriers", "r²SCAN in the perfect crystal": "3 As at 2.48–2.51 Å, 0.0 μB, and metastable, as freeing carriers to a band gains 0.85 eV"}}, "charge_levels": {"about": "Transitions between the charges that count, in eV above the perfect crystal's valence edge, so with no shallow, hydrogen-like ones. HSE06 has only the charges that r²SCAN makes stable, or nearly so, in or near its gap, at the core or in the crystal. The core's are given only within the window in which the clean core stays neutral, as judged by the clean array's bands and by opening or forming a bond to trap two carriers, with like trials of one.", "r²SCAN": {"crystal's_gap": 1.81, "in_the_perfect_crystal": {"+2/+1": 0.33, "+1/0": 0.8}, "window": [0.4, 1.21], "at_the_core": "none found", "binding_eV_with_the_Fermi_level_at_the_window's_ends": [2.74, 3.15]}, "HSE06": {"crystal's_gap": 2.09, "in_the_perfect_crystal": {"+2/+1": 0.63, "+1/0": 1.05}, "window": [0.43, 1.48], "at_the_core": {"0/−1": 1.45}, "binding_eV_with_the_Fermi_level_at_the_window's_ends": [2.36, 3.22]}}, "by_place": {"about": "r²SCAN's binding at each unlike place that it relaxed, with the charge 0 there and in the perfect crystal. In the crystal the guest has changed places with a neighbour, so a place where it has kept its site is omitted, unless that is the best. Where the guest has left its site, x and y are its own, and the volume is that site's.", "columns": ["x from the core's middle (Å)", "y", "the clean site's volume (% over the crystal's)", "nearest atoms", "binding (eV)"], "rows": [[-0.5, 3.3, 18.6, "1 As + 3 Al at 2.32–2.38 Å", 3.14], [-2.1, -0.2, 18.6, "1 As + 3 Al at 2.35–2.49 Å", 2.91], [-0.5, 3.2, 0.7, "3 Al + 1 As at 2.37–2.44 Å", 2.77], [-2.0, -0.2, 0.7, "1 As + 3 Al at 2.35–2.53 Å", 2.64], [-0.2, 1.1, 0.7, "2 As + 2 Al at 2.35–2.65 Å", 2.6], [0.1, -0.2, 0.7, "3 Al + 1 As at 2.30–2.82 Å", 2.03], [-0.2, 2.5, -6.5, "4 Al at 2.30–2.47 Å", 1.17]]}, "structures_in_r²SCAN": {"about": "Of the main states. Atoms are given in Å from the guest, with z along the line, and at the core y normal to {111}. The crystal's nearest neighbours are 2.46 Å apart. A Löwdin charge depends on its basis, and suits only a comparison of the two places.", "clean_core": {"period_ang": 4.02, "in_8.03_ang_of_line": {"rings_of_3_4_5_or_7_atoms": {"5": 2, "7": 6}, "atoms_without_their_four_usual_neighbours": {"Al bonded to 1 Al and 2 As": 2, "Al bonded to 1 Al and 3 As": 2}}, "shortest_and_longest_bonds_ang": {"Al–As": [2.38, 2.64], "Al–Al": [2.53, 2.53]}, "least_and_greatest_bond_angle_deg": [92, 141]}, "at_the_core": {"ang_from_the_core's_middle": 3.4, "side": "the extra half-plane's (compressed)", "clean_site's_Voronoi_volume_percent_over_the_crystal's": 18.6, "clean_site's_neighbours": {"Al": 1, "As": 2}, "electron's_potential_energy_at_the_clean_site_over_the_far_atoms'_eV": -0.04, "nearest_atoms": "1 As + 3 Al at 2.32–2.38 Å", "ang_off_its_site": 2.5, "host_atoms_that_moved_over_0.3_bonds": 1, "Lowdin_charge_e": -0.17, "moment_added_to_the_cell_muB": 0.0, "shape": "The guest has left its site and is bonded to Al, as when it changes places with a neighbour. The clean site is the one that it has left.", "atoms": ["P 0.00 0.00 0.00", "As 0.41 -2.28 -0.11", "Al 2.24 0.70 -0.27", "Al -1.09 0.68 -2.00", "Al -1.11 0.65 2.00", "As 3.26 -0.19 1.70", "As -3.25 -0.36 -1.80", "Al 0.41 -2.42 -2.88", "As -1.15 3.06 2.00", "As 2.26 3.10 -0.20", "As -1.16 3.08 -2.00", "Al 2.68 -2.51 1.26", "As -1.59 -3.53 0.55", "As -3.28 -0.32 2.21", "As 0.03 -0.14 3.97", "As 0.04 -0.22 -3.97", "As 3.33 -0.25 -2.27", "Al -2.87 -2.79 -1.52", "Al 1.14 3.85 1.85"]}, "in_the_perfect_crystal": {"nearest_atoms": "3 Al + 1 As at 2.41–2.49 Å", "ang_off_its_site": 2.55, "host_atoms_that_moved_over_0.3_bonds": 1, "Lowdin_charge_e": -0.22, "moment_added_to_the_cell_muB": 1.0, "guest's_Hirshfeld_moment_muB": 0.16, "charge_correction_eV": 0.07, "shape": "The guest has left its site and is bonded to Al, as when it changes places with a neighbour.", "atoms": ["P 0.00 0.00 0.00", "Al -1.15 0.73 -1.99", "Al -1.15 0.73 1.99", "Al 2.30 0.73 0.00", "As 0.00 -2.49 0.00", "As -1.15 3.18 -2.00", "As -1.15 3.18 2.00", "As 2.31 3.18 0.00", "As -3.47 -0.08 -2.00", "As -3.47 -0.08 2.00", "As 3.47 -0.08 -2.00", "As 3.47 -0.08 2.00", "As 0.00 -0.08 -4.01", "As 0.00 -0.08 4.01", "As -2.38 -3.40 0.00", "As 1.20 -3.40 -2.07", "As 1.20 -3.40 2.07"]}}, "run_times": ["r²SCAN relaxation of the host alone in the dipole's cell, with a search for lower electronic states, in our DFT code (576 atoms): 31 s on one H100.", "a search of a defect's sites and shapes, with the learned potential PET-MAD, 2 runs (576 atoms): 139 to 358 s each on 16 vCPUs (AMD EPYC 9755, Intel Xeon).", "r²SCAN relaxation of the defect in the dipole's cell, with a search for lower electronic states, in our DFT code, 37 runs (576 atoms): 30 to 330 s each on one H100.", "relaxations with a learned potential, and not DFT, 10 runs (576 atoms): 4 to 15 s each on one shared H100.", "r²SCAN relaxation of the host after the guest has left, in the dipole's cell, with a search for lower electronic states, in our DFT code, 7 runs (576 atoms): 34 to 62 s each on one H100.", "HSE06 single point of the defect in the dipole's cell, with a search for lower electronic states, in our DFT code, 3 runs (576 atoms): 48 to 53 s each on one H100.", "HSE06 single point of the host alone in the dipole's cell, with a search for lower electronic states, in our DFT code (576 atoms): 49 s on one H100.", "r²SCAN relaxation of carriers that the clean core traps, in the dipole's cell, with a search for lower electronic states, in our DFT code, 6 runs (576 atoms): 59 to 169 s each on one H100.", "HSE06 single point of carriers that the clean core traps, in the dipole's cell, with a search for lower electronic states, in our DFT code, 3 runs (576 atoms): 52 to 53 s each on one H100.", "dielectric-dependent r²SCAN hybrid single point of the defect in the dipole's cell, with a search for lower electronic states, in our DFT code (576 atoms): 69 s on one H100.", "dielectric-dependent r²SCAN hybrid single point of the host alone in the dipole's cell, with a search for lower electronic states, in our DFT code (576 atoms): 70 s on one H100.", "r²SCAN relaxation of the host alone in the perfect supercell, with a search for lower electronic states, in our DFT code (576 atoms): 24 s on one H100.", "r²SCAN relaxation of the defect in the perfect supercell, with a search for lower electronic states, in our DFT code, 18 runs (576 atoms): 27 to 111 s each on one H100.", "HSE06 single point of the defect in the perfect supercell, with a search for lower electronic states, in our DFT code, 3 runs (576 atoms): 47 to 52 s each on one H100.", "HSE06 single point of the host alone in the perfect supercell, with a search for lower electronic states, in our DFT code (576 atoms): 50 s on one H100.", "dielectric-dependent r²SCAN hybrid single point of the defect in the perfect supercell, with a search for lower electronic states, in our DFT code (576 atoms): 72 s on one H100.", "dielectric-dependent r²SCAN hybrid single point of the host alone in the perfect supercell, with a search for lower electronic states, in our DFT code (576 atoms): 72 s on one H100."]}